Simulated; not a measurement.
{"formula": "Mg2RhZn6", "space_group": "P-3m1", "property": "electric field gradients and quadrupole couplings", "method": {"name": "r²SCAN", "program": "dft", "known_error": "In our tests on 74 crystals, 83 quadrupole couplings of various elements lay typically 10% from the measured ones, and within 25% four times in five, though small ones can be far off."}, "notes": ["The gradients are for atoms at rest. Vzz is the tensor's principal value of largest size. A coupling is the size of eQVzz/h, for the isotope's tabulated quadrupole moment Q (Stone, IAEA, INDC(NDS)-0833, 2021)."], "caution": "Some of these results are doubtful; see the notes after them.", "structure": {"cell": {"a": 5.108, "c": 6.363}, "sites": [["Mg", "2d", "1/3", "2/3", 0.0771], ["Rh", "1a", 0, 0, 0], ["Zn", "6i", 0.1696, 0.8304, 0.6733]], "relaxed_in": "r²SCAN", "starting_structure": "a calculated one from the Alexandria database"}, "values": {"sites": {"Mg": {"Vzz_1e21_V_per_m2": 1.35, "asymmetry": 0.0, "isotope": "25Mg", "quadrupole_coupling_size_MHz": 6.47, "highest_NQR_line_MHz": 1.94}, "Rh": {"Vzz_1e21_V_per_m2": -4.95, "asymmetry": 0.0}, "Zn": {"Vzz_1e21_V_per_m2": -4.6, "asymmetry": 0.62, "Vzz_axis": "at 44° to its shortest bond (to Zn)", "isotope": "67Zn", "quadrupole_coupling_size_MHz": 13.6, "highest_NQR_line_MHz": 3.82}}}, "ground_state": {"method": "r²SCAN", "program": "dft", "energy_above_hull_meV_per_atom": 92, "magnetic_order": "none"}, "notes_on_the_results": {"notes": ["At Mg and Rh, a coarser mesh of k-points may change the gradient by up to a quarter, or by 0.04 × 10²¹ V/m² where it is small."]}, "run_times": {"this_property": ["r²SCAN single point with electric field gradients, 2 runs (9 atoms): 12 s (1,690 k-points) and 43 s (3,328 k-points) on 16 vCPUs (Intel Xeon)."]}}